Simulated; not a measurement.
{"series": "The intrinsic stacking fault on (1 1 1) in zinc-blende BN, by biaxial strain", "what_changes": "the biaxial strain", "about": "These values are gathered from the members' own records, and the series may have further members that aren't given here. A pair of members is compared in the methods that have both. The methods disagree on it if two put it in opposite orders, each by more than any stated margin, and it's otherwise too close to tell if one is within that margin. Signs are counted likewise. A percentage is null where the mean size is within the margin. Agreement between methods doesn't show that they're right.", "quantities": [{"quantity": "the fault's energy, in mJ/m²", "methods_and_checks": [{"for": ["−2% of biaxial strain", "+2% of biaxial strain"], "about": "r²SCAN relaxed a member in the DFT code, with plane waves and PAW, and any other functional is a single point on that structure, scaled to its own volume but for HSE06 and TASK. The strain lies in the fault's plane, and the crystal is free along the normal. Against measured intrinsic, I2 and single Shockley faults in 20 semiconductors, the median error was 10% (6 mJ/m²) in r²SCAN, 11% in HSE06, 18% in PBEsol and 29% in LDA. r²SCAN missed by a factor of 1.7 to 4.6 in ZnO, where it was low, and in GaN, InN, BeO, ZnS and ZnSe, where it was high. Other stackings' energies weren't checked. The effect of strain or of carriers hasn't been checked against measurements."}, {"for": ["none"], "about": "r²SCAN relaxed a member in the DFT code, with plane waves and PAW, and any other functional is a single point on that structure, scaled to its own volume but for HSE06 and TASK. Against measured intrinsic, I2 and single Shockley faults in 20 semiconductors, the median error was 10% (6 mJ/m²) in r²SCAN, 11% in HSE06, 18% in PBEsol and 29% in LDA. r²SCAN missed by a factor of 1.7 to 4.6 in ZnO, where it was low, and in GaN, InN, BeO, ZnS and ZnSe, where it was high. Other stackings' energies weren't checked."}], "members": [{"member": "−2% of biaxial strain", "r2SCAN": 152.0, "HSE06": 155.0, "PBEsol": 121.0, "LDA": 132.0}, {"member": "none", "r2SCAN": 208.0, "HSE06": 209.0, "PBEsol": 178.0, "LDA": 191.0}, {"member": "+2% of biaxial strain", "r2SCAN": 261.0, "HSE06": 260.0, "PBEsol": 231.0, "LDA": 246.0}], "agreement": {"margin": 2.0, "all methods": {"on_each_member's_sign": {"agree": 3, "disagree": 0}, "on_each_pair's_order": {"agree": 3, "disagree": 0}}, "HSE06 against r2SCAN": {"on_each_member's_sign": {"agree": 3, "disagree": 0}, "on_each_pair's_order": {"agree": 3, "disagree": 0}, "mean_difference": 1.0, "mean_absolute_difference_as_percent_of_the_mean_size": 0.8, "mean_absolute_difference_in_changes_between_members_as_percent_of_their_mean_size": 3.7}, "PBEsol against r2SCAN": {"on_each_member's_sign": {"agree": 3, "disagree": 0}, "on_each_pair's_order": {"agree": 3, "disagree": 0}, "mean_difference": -30.3, "mean_absolute_difference_as_percent_of_the_mean_size": 14.7, "mean_absolute_difference_in_changes_between_members_as_percent_of_their_mean_size": 0.9}, "LDA against r2SCAN": {"on_each_member's_sign": {"agree": 3, "disagree": 0}, "on_each_pair's_order": {"agree": 3, "disagree": 0}, "mean_difference": -17.3, "mean_absolute_difference_as_percent_of_the_mean_size": 8.4, "mean_absolute_difference_in_changes_between_members_as_percent_of_their_mean_size": 4.6}}}, {"quantity": "the narrowing of the gap in the repeated cell, in eV", "methods_and_checks": [{"for": ["−2% of biaxial strain", "+2% of biaxial strain"], "about": "Repeating the fault confines an edge that it doesn't bind, which lessens a narrowing or makes it negative. A lone fault has no such part. r²SCAN relaxed a member in the DFT code, with plane waves and PAW, and any other functional is a single point on that structure, scaled to its own volume but for HSE06 and TASK. Against 12 measured falls of an exciton's energy at stacking faults, HSE06's narrowing had a median error of 23% (0.03 eV). It was within 15% for six of seven faults in 4H-SiC and 78% too large for the (4,1) fault, and 31 to 52% too small in GaN, ZnO and GaAs. Other boundaries' levels weren't checked. Cells half as long again moved five narrowings by 0.02 eV (14%) on average, and more than doubled 3C-SiC's, which is polar. The effect of strain or of carriers hasn't been checked against measurements."}, {"for": ["none"], "about": "Repeating the fault confines an edge that it doesn't bind, which lessens a narrowing or makes it negative. A lone fault has no such part. r²SCAN relaxed a member in the DFT code, with plane waves and PAW, and any other functional is a single point on that structure, scaled to its own volume but for HSE06 and TASK. Against 12 measured falls of an exciton's energy at stacking faults, HSE06's narrowing had a median error of 23% (0.03 eV). It was within 15% for six of seven faults in 4H-SiC and 78% too large for the (4,1) fault, and 31 to 52% too small in GaN, ZnO and GaAs. Other boundaries' levels weren't checked. Cells half as long again moved five narrowings by 0.02 eV (14%) on average, and more than doubled 3C-SiC's, which is polar."}], "members": [{"member": "−2% of biaxial strain", "HSE06": -0.005, "r2SCAN": -0.006, "TASK": -0.006}, {"member": "none", "HSE06": 0.0, "r2SCAN": -0.001, "TASK": 0.0}, {"member": "+2% of biaxial strain", "HSE06": -0.038, "r2SCAN": -0.038, "TASK": -0.037}], "agreement": {"margin": 0.01, "all methods": {"on_each_member's_sign": {"agree": 1, "disagree": 0, "too_close_to_tell": 2}, "on_each_pair's_order": {"agree": 2, "disagree": 0, "too_close_to_tell": 1}}, "r2SCAN against HSE06": {"on_each_member's_sign": {"agree": 1, "disagree": 0, "too_close_to_tell": 2}, "on_each_pair's_order": {"agree": 2, "disagree": 0, "too_close_to_tell": 1}, "mean_difference": -0.000667, "mean_absolute_difference_as_percent_of_the_mean_size": 4.7, "mean_absolute_difference_in_changes_between_members_as_percent_of_their_mean_size": 2.6}, "TASK against HSE06": {"on_each_member's_sign": {"agree": 1, "disagree": 0, "too_close_to_tell": 2}, "on_each_pair's_order": {"agree": 2, "disagree": 0, "too_close_to_tell": 1}, "mean_difference": 0.0, "mean_absolute_difference_as_percent_of_the_mean_size": 4.7, "mean_absolute_difference_in_changes_between_members_as_percent_of_their_mean_size": 5.3}}}]}